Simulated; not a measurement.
{"formula": "C8H8Br2O", "space_group": "P2_1", "property": "band gap", "method": {"name": "HSE06, without phonons or spin–orbit coupling, but for the values that name the coupling", "program": "dft", "known_error": "In our tests on crystals of molecules or rare-gas atoms, HSE06's gap was 2 to 4.6 eV narrower than our G₀W₀'s and 3.8 narrower than one measured band gap, though 0.3 above one edge of absorption."}, "notes": ["HSE06's band edges were sought on its k-mesh, at points where the ground state's bands lie at or near their edges, and where its own levels pointed to a narrower gap. So a place that symmetry doesn't fix is usually taken from those bands, and is only rough.", "Coordinates of k are in the reciprocal axes of the conventional cell."], "values": {"band_gap_eV": 4.62, "gap_type": "indirect, but nearly direct", "valence_top_at": "zone-boundary point k = (0, 0.5, 0)", "conduction_bottom_at": "near k = (0, 0.33, 0)", "least_direct_gap_eV": 4.64, "least_direct_gap_at": "near k = (0, 0.48, 0)", "band_gap_with_spin_orbit_eV": 4.62}, "structure": {"cell": {"a": 7.228, "b": 4.417, "c": 13.298, "beta": 93.86}, "sites": [["C", "2a", 0.0293, 0, 0.2178], ["C", "2a", 0.0526, 0.3126, 0.3753], ["C", "2a", 0.0537, 0.6038, 0.6959], ["C", "2a", 0.0669, 0.3021, 0.8494], ["C", "2a", 0.2207, 0.1015, 0.196], ["C", "2a", 0.2315, 0.5, 0.6797], ["C", "2a", 0.2423, 0.1995, 0.8283], ["C", "2a", 0.3256, 0.2953, 0.7434], ["H", "2a", 0.0341, 0.9055, 0.5685], ["H", "2a", 0.0471, 0.0511, 0.9688], ["H", "2a", 0.1121, 0.501, 0.3353], ["H", "2a", 0.1684, 0.193, 0.415], ["H", "2a", 0.2176, 0.3224, 0.1584], ["H", "2a", 0.2851, 0.9429, 0.1463], ["H", "2a", 0.3095, 0.1252, 0.2652], ["H", "2a", 0.4622, 0.2152, 0.7282], ["O", "2a", 0.0165, 0.7204, 0.066], ["Br", "2a", 0.3643, 0.6473, 0.5703], ["Br", "2a", 0.3744, 0.9374, 0.9203]], "relaxed_in": "r²SCAN+rVV10", "starting_structure": "a measured one from the Crystallography Open Database"}, "ground_state": {"method": "r²SCAN+rVV10", "program": "dft", "energy_above_hull_meV_per_atom": 166, "band_gap_eV": 3.82, "magnetic_order": "none"}, "notes_on_the_results": {"notes": ["At their nearest, the two edges' k-points lie 0.24 Å⁻¹ apart.", "Spin–orbit coupling doesn't change the gap in r²SCAN on this structure, and so is taken not to change HSE06's.", "The remaining notes are on the crystal's structure and ground state.", "Its volume ends 7% smaller than in the measured structure from which it began. The calculation leaves out thermal and zero-point expansion."]}, "run_times": {"this_property": ["HSE06 single point with band energies (38 atoms, 18 k-points, bands at 8 k-points): 61 s on 16 vCPUs (Intel Xeon).", "r²SCAN single point (38 atoms, 24 k-points): 12 s on 4 vCPUs (Intel Xeon).", "r²SCAN single point (38 atoms, 100 k-points): 26 s on 16 vCPUs (Intel Xeon).", "r²SCAN single point with band energies, 3 runs (38 atoms, 24 k-points): from 11 s (bands at 39 k-points) to 18 s (bands at 70 k-points) on 16 vCPUs (Intel Xeon), summing to 43 s.", "r²SCAN+SOC single point with band energies (38 atoms, 24 k-points, with a search for the band edges over many further k-points): 2.6 min on 16 vCPUs (Intel Xeon).", "Together these used 77 vCPU-minutes.", "Of these, the runs added for a study of the band edges with spin–orbit coupling (methods run: r²SCAN, r²SCAN+SOC) used 61 vCPU-minutes.", "A calculation may also rest on runs that weren't added for it."]}}